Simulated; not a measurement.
{"formula": "Li2In2SiSe6", "space_group": "Cc", "property": "Bader charges", "method": {"name": "r²SCAN+rVV10, with Bader's analysis of the density", "program": "our DFT code", "known_error": "In our tests on over 100 crystals, our DFT code's and VASP's mean charges of an element differed by 0.01 e in the median, and by about 0.3 e at most, in perchlorates, where our DFT code's match a calculation with all the electrons."}, "notes": ["Sites are numbered by element in the order of the structure's list, and are given only where an element's atoms differ by 0.05 e or more.", "A Bader charge is not an oxidation state: in a salt it's usually smaller, and in an alloy it also counts how the atoms share the space.", "Our own script averages the atoms' charges, and gives any maximum of the density on a bond between two like atoms of a non-metal or metalloid to those atoms.", "The remaining notes are on the crystal's structure and ground state.", "The gap in r²SCAN+rVV10 is typically 20 to 30% too narrow, by our tests."], "structure": {"cell": {"a": 12.67, "b": 7.368, "c": 12.614, "beta": 109.92}, "sites": [["Li", "4a", 0, 0.1016, 0], ["Li", "4a", 0.2102, 0.3007, 0.6654], ["In", "4a", 0.0222, 0.4035, 0.3127], ["In", "4a", 0.3441, 0.0674, 0.0095], ["Si", "4a", 0.2749, 0.2328, 0.2516], ["Se", "4a", 0.0178, 0.2544, 0.4978], ["Se", "4a", 0.1979, 0.2638, 0.0627], ["Se", "4a", 0.2044, 0.0191, 0.8029], ["Se", "4a", 0.2305, 0.4795, 0.335], ["Se", "4a", 0.3959, 0.2364, 0.6222], ["Se", "4a", 0.4635, 0.2485, 0.3021]], "relaxed_in": "r²SCAN+rVV10", "starting_structure": "a measured one from the Crystallography Open Database"}, "values": {"mean_charges_e": {"Li": 0.89, "In": 1.16, "Si": 2.31, "Se": -1.07}, "charges_of_unlike_sites_e": {"Se1": -0.99, "Se2": -1.12, "Se3": -1.12, "Se4": -1.11, "Se5": -0.96, "Se6": -1.13}, "mean_basin_volumes_Å3": {"Li": 4.1, "In": 19.8, "Si": 7.6, "Se": 36.9}}, "ground_state": {"method": "r²SCAN+rVV10", "program": "our DFT code", "energy_above_hull_meV_per_atom": 0, "magnetic_order": "none"}, "run_times": {"this_property": ["Our DFT code, r²SCAN+rVV10 single point with Bader charges (22 atoms, 75 k-points): 37 s on 16 vCPUs (AMD EPYC)."]}}